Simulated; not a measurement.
{"reaction": "Nb(iPr)Cl4 → NbCl4 + iPr", "what": "Loss of iPr from tetrachloro(isopropyl)niobium as a radical, in the gas", "ligands": {"iPr": "isopropyl"}, "about": "Each species is calculated as one uncharged molecule in vacuum, in its lowest form found, whatever its form in a real solid, liquid or vapour. Molecules are chosen to fill series, and some have never been made.", "series": ["Loss of X from NbCl4X as a radical, in the gas"], "method": {"program": "The DFT code, in Gaussian basis sets, with all electrons and scalar relativity (X2C).", "structures": "Shapes, conformers and spins were searched with the learned potential OrbMol-v2. The lowest few of each spin were then relaxed in PBE0-D3(BJ), which also gave the harmonic vibrations. That used x2c-TZVPPall on C and H, and the energies' basis on other atoms.", "energies": "Single points on those structures, each with a search for lower electronic states, in x2c-TZVPPall (quadruple zeta from K on) with added diffuse functions, and with no counterpoise correction. Open shells are unrestricted, and so is a singlet where that lowers it. Each species has the spin that is lowest in ωB97M-V, which is the main method. ωB97M(2) is a double hybrid. Its second-order term can fail badly for a partly filled d shell, above all in the first row.", "CCSD(T)": "On restricted Hartree–Fock orbitals, in x2c-TZVPPall, plus MP2's change on going to x2c-QZVPPall with added diffuse functions. Hf to Hg instead have cc-pwCVTZ-PP and cc-pwCVQZ-PP, with core potentials. The valence is correlated, with any shells just under it, and the rest is frozen. It isn't extrapolated to a complete basis.", "thermal_terms": "An ideal gas at 1 bar, of rigid rotors with PBE0-D3(BJ)'s unscaled harmonic vibrations. The entropy of modes under about 100 cm⁻¹ is damped by Grimme's formula. Only one conformer counts, so entropies and free energies of floppy molecules are rough. All the methods share these terms, and the spin–orbit shift.", "charges_and_bond_orders": "Intrinsic charges and spin populations come from the DFT code's own form of intrinsic atomic orbitals, and bond orders are Wiberg–Mayer indices in similar orbitals.", "spin_orbit_coupling": "Its shift is that of self-consistent two-component PBE0, in a triple-zeta basis with spin–orbit core potentials on heavy atoms. A light degenerate radical has its first-order lowering instead, and a free F, Cl or Br atom has its hydride's shift plus that lowering (an atom's from the DFT code's built-in PBE atom)."}, "check_against_measurements": "This reaction counts as unchecked, as the check had too few cases like it. On 30 measured transition metals' bond enthalpies (nearly all to F, Cl or methyl, and none of them to Zr or Hf), ωB97M-V is off by a mean of 18 kJ/mol (4.8%), and passes the marks that were set beforehand.", "check_of_the_search": "Of 139 random reactions that were searched again, with 2.5 times the effort and other random starts, 0 of 263 species and 2 of 32 saddles came out over 4 kJ/mol lower. The largest fall in a barrier was 41 kJ/mol (13%). The reaction enthalpies moved by a mean of 0.1 kJ/mol (0.04%). That leaves out 1 whose repeat hadn't ended.", "products_less_reactants": {"enthalpy_at_298_K_kJ_per_mol": {"ωB97M-V": 131.4, "PBE0-D3(BJ)": 133.3, "r²SCAN-D4": 134.5, "ωB97M(2)": 150.2, "CCSD(T)": 152.1}, "agreement": "The 5 values agree on its sign. They span 21 kJ/mol, or 16% of ωB97M-V's.", "its_parts_kJ_per_mol": {"ωB97M-V electronic energy": 142.5, "spin–orbit shift": -0.2, "PBE0-D3(BJ) zero-point energy": -13.8, "heating to 298 K": 2.9}, "PBE0-D3(BJ)_entropy_at_298_K_J_per_mol_K": 191, "ωB97M-V_Gibbs_energy_at_1_bar_kJ_per_mol": {"298 K": 75, "500 K": 36, "700 K": -1}, "D3(BJ)_dispersion's_part_of_PBE0's_value_kJ_per_mol": 23.5}, "the_broken_bond_in_PBE0-D3(BJ)": {"ligand": "iPr", "distances_Å": {"Nb–C": 2.159}, "bond_order": 0.87, "relaxed_force_constant_N_per_m": 153, "ligand's_intrinsic_charge_e": -0.11, "ligand's_Bader_charge_e": -0.2, "electronic_energy_to_part_the_unrelaxed_fragments_kJ_per_mol": 257, "their_relaxation_afterwards_kJ_per_mol": {"the rest": -84, "the ligand": -29}}, "ceilings_on_the_rate": {"method": "A rough ceiling, as no path was searched: the equilibrium constant, times the rate at which the two products would rejoin if every collision of hard spheres 5 Å across did so, and at most kT/h. A barrier to rejoining, a change of spin or the need to line up makes the real rate lower, perhaps by powers of ten. It's the forward rate alone, in the high-pressure limit, so a small molecule at a reactor's pressure can be far slower, and a surface far faster. The rates aren't checked against measurements, and an error of 10 kJ/mol changes one 8-fold at 300 °C. The methods share their entropies, whose error can be tenfold too, and isn't in the spread.", "200 °C": {"log10_of_the_rate_per_s": {"ωB97M-V": 5.2, "PBE0-D3(BJ)": 5.0, "r²SCAN-D4": 4.9, "ωB97M(2)": 3.1, "CCSD(T)": 2.9}, "spread_across_methods_in_powers_of_ten": 2.3, "in_ωB97M-V": {"set_by": "the products' parting", "ΔH_kJ_per_mol": 130, "log10_of_the_prefactor_of_exp(−ΔH/RT)_per_s": 19.6}}, "300 °C": {"log10_of_the_rate_per_s": {"ωB97M-V": 7.7, "PBE0-D3(BJ)": 7.5, "r²SCAN-D4": 7.4, "ωB97M(2)": 6.0, "CCSD(T)": 5.8}, "spread_across_methods_in_powers_of_ten": 1.9, "in_ωB97M-V": {"set_by": "the products' parting", "ΔH_kJ_per_mol": 129, "log10_of_the_prefactor_of_exp(−ΔH/RT)_per_s": 19.4}}, "400 °C": {"log10_of_the_rate_per_s": {"ωB97M-V": 9.4, "PBE0-D3(BJ)": 9.2, "r²SCAN-D4": 9.2, "ωB97M(2)": 7.9, "CCSD(T)": 7.8}, "spread_across_methods_in_powers_of_ten": 1.6, "in_ωB97M-V": {"set_by": "the products' parting", "ΔH_kJ_per_mol": 128, "log10_of_the_prefactor_of_exp(−ΔH/RT)_per_s": 19.3}}}, "species": [{"species": "Nb(iPr)Cl4", "name": "tetrachloro(isopropyl)niobium", "formula": "C3H7Cl4Nb", "spin": "singlet", "starts_relaxed": {"by the learned potential": 24, "by DFT, until clearly higher": 1}, "in_PBE0-D3(BJ)": {"bonds_to_the_centre": [{"ligand": "iPr", "count": 1, "distances_Å": {"Nb–C": 2.159}, "bond_order": 0.87, "relaxed_force_constant_N_per_m": 153, "ligand's_intrinsic_charge_e": -0.11}, {"ligand": "Cl", "count": 1, "distances_Å": {"Nb–Cl": 2.324}, "bond_order": 0.91, "relaxed_force_constant_N_per_m": 201, "ligand's_intrinsic_charge_e": -0.34}, {"ligand": "Cl", "count": 1, "distances_Å": {"Nb–Cl": 2.288}, "bond_order": 1.01, "relaxed_force_constant_N_per_m": 224, "ligand's_intrinsic_charge_e": -0.29}, {"ligand": "Cl", "count": 1, "distances_Å": {"Nb–Cl": 2.312}, "bond_order": 0.94, "relaxed_force_constant_N_per_m": 209, "ligand's_intrinsic_charge_e": -0.32}, {"ligand": "Cl", "count": 1, "distances_Å": {"Nb–Cl": 2.264}, "bond_order": 1.06, "relaxed_force_constant_N_per_m": 251, "ligand's_intrinsic_charge_e": -0.25}], "angles_degrees": {"C–Nb–Cl": [86, 117, 121], "Cl–Nb–Cl": [90, 94, 122, 171]}, "centre's_charge_e": {"intrinsic": 1.3, "Bader": 2.31}, "dipole_moment_D": 2.54, "highest_filled_level_eV": -8.01, "orbital_gap_eV": 4.37, "zero_point_energy_kJ_per_mol": 257.8, "entropy_at_298_K_J_per_mol_K": 474, "strongest_harmonic_infrared_bands_[cm⁻¹,km/mol]": [[379, 72], [395, 47], [407, 137], [441, 117], [3029, 39]], "atoms_Å": "Nb 0.000 0.000 0.000; C -2.725 -0.012 -1.625; C -1.323 -0.588 -1.601; C -0.514 -0.291 -2.857; H -3.322 -0.553 -2.367; H -2.723 1.044 -1.893; H -3.234 -0.114 -0.664; H -1.389 -1.669 -1.459; H -0.408 0.783 -3.022; H -1.031 -0.709 -3.728; H 0.482 -0.740 -2.838; Cl 0.749 -2.200 -0.030; Cl 2.118 0.741 -0.447; Cl -0.833 2.131 -0.330; Cl -0.807 -0.145 2.111"}}, {"species": "NbCl4", "name": "niobium tetrachloride", "formula": "Cl4Nb", "spin": "doublet", "⟨S²⟩_in_ωB97M-V": 0.753, "starts_relaxed": {"by the learned potential": 16, "by DFT, until clearly higher": 5}, "in_PBE0-D3(BJ)": {"bonds_to_the_centre": [{"ligand": "Cl", "count": 4, "distances_Å": {"Nb–Cl": 2.266}, "bond_order": 1.05, "relaxed_force_constant_N_per_m": 267, "ligand's_intrinsic_charge_e": -0.29}], "angles_degrees": {"Cl–Nb–Cl": [106, 118]}, "centre's_charge_e": {"intrinsic": 1.18, "Bader": 2.12}, "centre's_intrinsic_spin_population": 0.91, "dipole_moment_D": 0.0, "highest_filled_level_eV": -6.36, "orbital_gap_eV": 2.58, "zero_point_energy_kJ_per_mol": 13.0, "entropy_at_298_K_J_per_mol_K": 378, "strongest_harmonic_infrared_bands_[cm⁻¹,km/mol]": [[109, 4], [415, 103], [442, 233]], "atoms_Å": "Nb 0.000 0.000 0.000; Cl 0.593 -2.025 -0.827; Cl -2.192 0.345 0.462; Cl 0.523 1.496 -1.620; Cl 1.076 0.185 1.986"}}, {"species": "iPr", "name": "isopropyl radical", "formula": "C3H7", "smiles": "C[CH]C", "spin": "doublet", "⟨S²⟩_in_ωB97M-V": 0.754}], "run_times": ["search over shapes, conformers and spins, with the learned potential OrbMol-v2, 3 runs (5 to 15 atoms): 12 to 96 s each on 4 vCPUs (AMD EPYC, Intel Xeon).", "PBE0-D3(BJ) relaxations and vibrations, in the DFT code (15 atoms): 286 s on 8 vCPUs (AMD EPYC).", "single points in four functionals, with PBE0's charges and bond orders, in the DFT code (15 atoms): 262 s on 8 vCPUs (AMD EPYC).", "PBE0-D3(BJ) relaxations and vibrations, in the DFT code, 2 runs (5 to 10 atoms): 15 to 1,064 s each on 4 vCPUs (AMD EPYC).", "single points in four functionals, with PBE0's charges and bond orders, in the DFT code, 2 runs (5 to 10 atoms): 28 to 100 s each on 4 vCPUs (AMD EPYC).", "PBE0 single points without and with spin–orbit coupling, in the DFT code (15 atoms): 22 s on 8 vCPUs (AMD EPYC).", "CCSD(T) in a triple-zeta basis, and MP2 in a quadruple-zeta one, in the DFT code (15 atoms): 486 s on 16 vCPUs (AMD EPYC).", "PBE0 single points without and with spin–orbit coupling, in the DFT code, 2 runs (5 to 10 atoms): 13 to 57 s each on 4 vCPUs (AMD EPYC).", "CCSD(T) in a triple-zeta basis, and MP2 in a quadruple-zeta one, in the DFT code, 2 runs (5 to 10 atoms): 24 to 465 s each on 8 vCPUs (AMD EPYC).", "PBE0-D3(BJ) single points of the two unrelaxed fragments, in the DFT code (5 atoms): 11 s on 4 vCPUs (AMD EPYC)."]}